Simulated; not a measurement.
{"formula": "Ca2TiO4", "space_group": "Fddd", "property": "band gap under pressure", "method": {"name": "r²SCAN, from cells of slightly less and more volume with the shape and atoms relaxed, at 0 K", "program": "dft", "known_error": "In our tests of r²SCAN on nine mostly stiff crystals without moments, the gap's dE/d ln V was on average 1.0 eV from the measured one and its dE/dP 7 meV per GPa, though a soft crystal's error per GPa can be many times that."}, "notes": ["The remaining notes are on the crystal's structure and ground state.", "In a wide-gap oxide of Ti, V, Nb, Ta, Mo or W, the gap in r²SCAN is typically 0 to 15% below the measured edge of absorption, by our tests."], "caution": "The crystal's structure or ground state is in some doubt; see the notes after the results.", "values": {"gap_slope_with_pressure_meV_per_GPa": 17.4, "gap_slope_with_log_volume_eV": -1.65, "least_direct_gap_slope_with_log_volume_eV": -1.27, "hydrostatic_bulk_modulus_GPa": 94.7}, "structure": {"origin_choice": 2, "cell": {"a": 6.374, "b": 10.242, "c": 12.304}, "sites": [["Ca", "16f", 0.125, 0.4365, 0.125], ["Ti", "8a", 0.125, 0.125, 0.125], ["O", "32h", 0.0361, 0.2596, 0.4498]], "relaxed_in": "r²SCAN", "starting_structure": "a calculated one from the Alexandria database"}, "ground_state": {"method": "r²SCAN", "program": "dft", "energy_above_hull_meV_per_atom": 47, "band_gap_eV": 4.21, "magnetic_order": "none"}, "notes_on_the_results": {"notes": ["With 2% less and more volume (steps of 0.02 in ln V), and the shape and atoms relaxed, the pressure changes by +1.98 and −1.81 GPa, which is a bulk modulus of 94.7 GPa. Each 1% of volume changes a by 0.40%, b by 0.38% and c by 0.23%.", "The r²SCAN gap changes by +35 meV when squeezed and by −31 meV when stretched, so dE/d ln V is −1.65 eV and dE/dP is 17.4 meV per GPa.", "The least direct gap changes by +27 meV when squeezed and by −24 meV when stretched, so its dE/d ln V is −1.27 eV and its dE/dP is 13.4 meV per GPa.", "The remaining notes are on the crystal's structure and ground state.", "The crystal lies 47 meV per atom above another structure of this formula, one built by analogy with a form of Ca₂GeO₄, in space group Pnma."]}, "run_times": {"this_property": ["r²SCAN relaxation in a fixed cell, 6 runs (14 atoms, 180 k-points): from 7 s (1 step) to 13 s (4 steps) on 16 vCPUs (AMD EPYC), summing to 63 s.", "r²SCAN single point with band energies, 3 runs (14 atoms): from 12 s (48 k-points, bands at 52 k-points) to 12 s (45 k-points, bands at 34 k-points) on 4 vCPUs (AMD EPYC), summing to 36 s.", "Together these used 19 vCPU-minutes."]}}